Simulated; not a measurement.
{"title": "A matched pair for the selective deposition of HfO₂: HfCl₄, with SiMe₃(NMe₂) as the inhibitor, on Cu(111) and on ZrO₂", "precursor": "HfCl₄ [hafnium tetrachloride]", "inhibitor": "SiMe₃(NMe₂) [(dimethylamino)trimethylsilane]", "co-reactant": "H₂O [water]", "series": ["Selective deposition: HfCl₄ [hafnium tetrachloride], after each inhibitor, on two surfaces. The first is bare Cu(111), and the second is hydroxylated monoclinic ZrO₂(-111), with 4.5 bridging OH per nm²", "Selective deposition: HfCl₄ [hafnium tetrachloride], after SiMe₃(NMe₂) [(dimethylamino)trimethylsilane], on two surfaces. The first is bare Cu(111), and the second is each member in turn"], "method": "Plane-wave PAW DFT, on periodic slabs. Learned potentials quenched any glass and proposed the poses and paths, and r²SCAN+rVV10 refined the lowest, so it gives the structures, bond lengths and charges. The other functionals' energies are single points on those structures, with hybrids only where the slab has a gap. A lower pose or path may exist, and only a few sorts of first reaction were searched. On a layer those were up to three sorts at what is left of the surface, and one attack on the inhibitor.", "known_errors": "Such calculations failed our test of whether they predict a measured selectivity. A kinetic rule, which we fixed beforehand, turned their energies into a call of growth on one surface, on the other, or with no selectivity. It was right for 22 of 50 published cases (44%), where always saying “no selectivity” is right for 25. Of the 25 selective cases it got 6 and had 3 backwards, and it called 9 of the other 25 selective. Where all the functionals agreed it was right for 19 of 38. On 24 further cases it got 11, as does that same guess. This tests the slabs, the energies and that rule together, and says nothing of any one energy's accuracy. The simpler comparisons of rates that are given here weren't tested themselves, and neither they nor the methods' agreement should be read as a forecast of whether or where a film grows. Each surface is one small, ideal patch, which is taken to stay as it is. A rate is that of the most reactive site that was found, however scarce, so a face with few such sites can seem as reactive as one with many. Steps, grain boundaries, dirt, later reactions, the precursor's decomposition in the gas and the growth of nuclei are left out, so a ratio of first steps' rates isn't a film's selectivity. This method's transition states missed our check against measurements: r²SCAN+rVV10 put 18 of 19, mostly of small molecules on silicon and metals, lower against the gas than experiments do, and was off by 0.38 eV on average (76% of their mean size, or 3.7 decades in a rate at 250 °C), and rev-vdW-DF2 by 0.30 eV (59%). A second check judged r²SCAN+rVV10's mean errors by pass marks that we fixed beforehand. Its measurements are mostly of small molecules, and its desorptions mostly of weakly bound ones, near 200 K. The 55 free-energy barriers to desorption from metals were 22% off, mostly too high, which passes, but is no better than guessing one value for all (rev-vdW-DF2 was 30% off, mostly too low, and misses). Without Au and Ag r²SCAN+rVV10's error is 32%, which would miss. The 31 on bare oxides and graphite were 18% off, which passes (rev-vdW-DF2 was 29% off, and misses). The 20 prefactors of desorption were 1.5 decades off, mostly too high, which only just passes, but is no better than guessing one value for all. The 16 free-energy barriers to a first reaction on metals were 26% off, mostly too low, which misses (rev-vdW-DF2 was 26% off, mostly too low, and misses). The 14 free-energy barriers to a layer's decomposition on metals were 51% off, mostly too high, which misses, and is no better than guessing one value for all (rev-vdW-DF2 was 50% off, and misses). The worst was four times too high, in a perfect layer that left its fragments no free site, and 3 more layers gave no value. The 10 chances that a precursor reacts at a collision were 4.2 decades off, too high in 8, which misses, and is no better than guessing one value for all (rev-vdW-DF2 was 4.0 decades off, too high in 8, and misses). About half of those references are our estimates from the dose that saturates a face, whereas the calculation is for its best site. The 12 chances that H₂ or CH₄ reacts at a collision with a metal were 1.6 decades off, too high in 12, which passes (rev-vdW-DF2 was 1.0 decades off, too high in 10, and passes). The 43 full layers' densities were 27% off, which misses. On metals the outcome was right for 42 of 43 molecules that react on heating, and 18 of 27 that leave whole, which misses. Another 5 of its slowest cases hadn't ended. No rate was checked for a precursor of Mo, Ru or Hf, on a native oxide, or for any precursor on a layer.", "definitions": "Energies are electronic ones, in eV, with no zero-point term. A binding energy, a top and a reaction energy count from the surface and the molecule apart, and are negative where they lie lower. A reaction's top is its highest saddle, or what stands in for one, and its products may lie higher still. Its barrier is that top above the whole molecule's bound state, as it's given. No barrier was searched between that state and the gas or a path's start, so the desorption barrier is taken as the binding's size. A reaction's values are those of the site where its path was followed, and its product may lie lower at another. A table of the fastest reaction's rates takes each method's own fastest at each temperature. But on a layer each reaction's way in from the gas was followed too, and gives the top where it's the harder step. A layer's loss counts from the intact layer, with any co-reactant apart. It's that of one of the better-held molecules, so a weaker one may go sooner, and the last ones later. A method that has no value for it is given r²SCAN+rVV10's in the fates. Those and the uptakes are a freshly dosed layer's, before any co-reactant. A star marks what is bound to the surface, and ·H a molecule or ligand that has taken up a hydrogen.", "rates": {"about": "Rates are by transition-state theory, from each named method's energies on r²SCAN+rVV10's structures, with a value for each temperature. The spread is the range of the methods' logarithms. rev-vdW-DF2 and optB88-vdW are close kin, so their agreement shows little. Gases are ideal, with their translation, rigid rotation, symmetry number and spin. Calculated vibrations are r²SCAN+rVV10's harmonic ones, of the whole molecule and of the surface's light atoms that it engages. A small imaginary one counts as real, and any under 50 cm⁻¹ is raised to that. Vibrations from the clean face are r²SCAN+rVV10's harmonic ones for the same sort of state without the inhibitor, so they leave out any entropy that crowding takes. Estimated vibrations come from a rule of ours, which turns a gas's rigid motions into soft vibrations and is fitted to calculated ones, so their prefactors are only typical ones. On 919 calculated states, most of them outside that fit, it misses the free energy's thermal part by 12% on average (about 13-fold in a rate at 280 °C), and by far more with bulky ligands, so it's shifted to match a like calculated state where there is one. Every site is taken to cover 0.2 nm², to match the calculated one, to ignore its neighbours and to trap each molecule that strikes it while it's empty. Desorption follows from that by detailed balance. “At once” marks a constant over kT/h, about 10¹³ s⁻¹, where this theory fails and no spread is given. A reaction's rate is how fast an unreacted site is converted for good, if that were its only reaction. A product can fall back until its by-product leaves, or until a further step uses it up, which is assumed to take a second. Only the time that a site spends unreacted is counted, so a rate can exceed that step's. A layer's group that leaves as a molecule counts as lost only once it's in the gas. An H atom that splits off an arriving molecule on a metal is assumed not to return. The rate includes the wait for a molecule, so it can't exceed the collisions, and methods that all reach that limit may still differ on the barrier. Tunnelling, other conformers and a weakly bound molecule's free gliding are left out, so the spread isn't the whole error. These are single steps on an ideal face, and not rates of growth.", "celsius": [150, 250, 350], "pressures_Pa": {"precursor": 10, "inhibitor": 100, "co-reactant": 100}}, "surfaces": {"Cu(111)": {"is": "bare Cu(111)", "work_function_eV": {"r²SCAN+rVV10": 4.93}}, "ZrO₂": {"is": "hydroxylated monoclinic ZrO₂(-111), with 4.5 bridging OH per nm²", "note": "Every OH bridges two Zr, whereas half of those on the like face of HfO₂ are terminal, so the two differ in their sites as well as their cation.", "slab's_band_edges_from_the_vacuum_eV": {"r²SCAN+rVV10": {"highest_filled": -6.52, "lowest_empty": -2.09}, "HSE06-D3(BJ)": {"highest_filled": -7.22, "lowest_empty": -1.67}}}}, "precursor_on_the_clean_surfaces": {"Cu(111)": {"cell": "0.88 nm², 64 atoms before the gas, 4×4 k-points and 510 eV", "whole_molecule": {"held_by": "4 bonds between its Hf and the face's Cu and 3 bonds between its Cl and the face's Cu", "shortest_distances_Å": {"its Hf to the face's Cu": 2.51, "its Cl to the face's Cu": 2.43}, "its_most_stretched_bond": "Hf–Cl, by 8%", "bader_charge_of_the_bound_molecule_e": -0.3, "binding_energy_eV": {"r²SCAN+rVV10": -1.24, "rev-vdW-DF2": -0.72, "optB88-vdW": -0.78, "spread": "0.52 eV (42%)"}, "vibrations": "calculated", "desorption": {"log10_prefactor_per_second_at_250_C": 16.5, "log10_rate_constant_per_second": {"r²SCAN+rVV10": [3.0, 5.6, 7.4], "rev-vdW-DF2": [9.2, 10.6, 11.6], "optB88-vdW": [8.5, 10.1, 11.1], "spread": [6.2, 5.0, 4.2]}}}, "fastest_reaction_by_r²SCAN+rVV10_at_250_C": {"equation": "HfCl₄ → HfCl₃* + Cl*", "doubts": ["Some of these results are doubtful; see the notes after them."], "sort": "scission of its Hf–Cl bond", "lengths_at_its_top_Å": {"Hf–Cl, parting": 2.95}, "bader_charge_of_the_gas's_atoms_at_its_end_e": -0.21, "vibrations": "calculated", "log10_prefactor_per_second_at_250_C": 12.8, "notes_on_the_results": {"doubts": ["By r²SCAN+rVV10 at 250 °C its product mostly falls back, so its rate rests on the assumed further step, and would be higher if that is quicker, as when its parts move apart on the metal or one of them desorbs."]}}}, "ZrO₂": {"cell": "1.33 nm², 126 atoms before the gas, 1×1 k-points and 540 eV", "doubts": ["Some of these results are doubtful; see the notes after them."], "whole_molecule": {"held_by": "2 bonds between its Hf and the face's O, 2 bonds between its Cl and the face's Zr and 1 hydrogen bond between its Cl and the face's H", "shortest_distances_Å": {"its Hf to the face's O": 2.09, "its Cl to the face's Zr": 2.78, "its Cl to the face's H": 2.09}, "its_most_stretched_bond": "Hf–Cl, by 11%", "bader_charge_of_the_bound_molecule_e": -0.18, "binding_energy_eV": {"r²SCAN+rVV10": -3.46, "rev-vdW-DF2": -2.94, "optB88-vdW": -3.14, "HSE06-D3(BJ)": -3.88, "ωB97M-V": -3.7, "spread": "0.94 eV (27%)"}, "vibrations": "calculated", "desorption": {"log10_prefactor_per_second_at_250_C": 17.4, "log10_rate_constant_per_second": {"r²SCAN+rVV10": [-22.8, -15.1, -9.9], "rev-vdW-DF2": [-16.5, -10.0, -5.6], "optB88-vdW": [-18.9, -12.0, -7.3], "HSE06-D3(BJ)": [-27.7, -19.1, -13.2], "ωB97M-V": [-25.6, -17.3, -11.8], "spread": [11.2, 9.1, 7.6]}}}, "fastest_reaction_by_r²SCAN+rVV10_at_250_C": {"equation": "O–H* + HfCl₄ → O–HfCl₃* + HCl", "doubts": ["Some of these results are doubtful; see the notes after them."], "sort": "exchange of its Cl with the face's O–H", "lengths_at_its_top_Å": {"O–H, parting": 1.11, "H–Cl, forming": 1.68, "Hf–O, forming": 1.95}, "reaction_energy_with_the_by_product_in_the_gas_eV": {"r²SCAN+rVV10": -1.85, "rev-vdW-DF2": -1.54, "optB88-vdW": -1.66, "HSE06-D3(BJ)": -2.25, "ωB97M-V": -2.0, "spread": "0.71 eV (38%)"}, "desorption_barrier_of_the_by_product_eV": {"r²SCAN+rVV10": 0.56, "rev-vdW-DF2": 0.51, "optB88-vdW": 0.56, "HSE06-D3(BJ)": 0.61, "ωB97M-V": 0.51, "spread": "0.10 eV (18%)"}, "vibrations": "calculated and estimated", "log10_prefactor_per_second_at_250_C": 13.2, "notes_on_the_results": {"doubts": ["A stretch of its way has no located saddle, and a higher one may lie there.", "Its top has no imaginary vibration among the atoms that were moved, so it's very flat, or needs more of the face to move.", "One of its bonds parts where no saddle was located, so its saddle is that of another stage.", "Its saddle is very loose, or another motion's."]}}, "other_reactions": [{"equation": "HfCl₄ → HfCl₃* + Cl*", "doubts": ["Some of these results are doubtful; see the notes after them."], "notes_on_the_results": {"doubts": ["At 250 °C its product mostly falls back.", "Its product is only a shoulder just past the saddle, and no settled form of it was found.", "Its top has no imaginary vibration among the atoms that were moved, so it's very flat, or needs more of the face to move.", "Its saddle is very loose, or another motion's."]}}], "notes_on_the_results": {"doubts": ["The face has rearranged under the bound molecule, in that 1 of its Zr–O bonds parted. The binding includes that, and no barrier to it was searched for."]}}}, "inhibitor_on_the_clean_surfaces": {"Cu(111)": {"cell": "0.88 nm², 64 atoms before the gas, 4×4 k-points and 510 eV", "whole_molecule": {"held_by": "no bond or hydrogen bond, going by distances", "shortest_distances_Å": {"its N to the face's Cu": 2.36}, "its_most_stretched_bond": "Si–N, by 4%", "bader_charge_of_the_bound_molecule_e": 0.0, "binding_energy_eV": {"r²SCAN+rVV10": -0.93, "rev-vdW-DF2": -0.66, "optB88-vdW": -0.81, "spread": "0.27 eV (29%)"}, "vibrations": "calculated", "desorption": {"log10_prefactor_per_second_at_250_C": 18.0, "log10_rate_constant_per_second": {"r²SCAN+rVV10": [7.8, 9.7, 11.0], "rev-vdW-DF2": [11.0, 12.4, "at once"], "optB88-vdW": [9.2, 10.9, 12.0], "spread": [3.2, 2.7, null]}}}, "fastest_reaction_by_r²SCAN+rVV10_at_250_C": {"equation": "SiMe₃(NMe₂) → C₅H₁₄NSi* + H*, by C–H scission", "doubts": ["Some of these results are doubtful; see the notes after them."], "sort": "scission of one of its C–H bonds", "lengths_at_its_top_Å": {"C–H, parting": 2.1}, "bader_charge_of_the_gas's_atoms_at_its_end_e": -0.26, "reaction_energy_eV": {"r²SCAN+rVV10": -0.37, "rev-vdW-DF2": -0.09, "optB88-vdW": -0.17, "spread": "0.28 eV (76%)"}, "vibrations": "calculated", "log10_prefactor_per_second_at_250_C": 13.2, "notes_on_the_results": {"doubts": ["By r²SCAN+rVV10 at 250 °C its H could return within a second, so its rate holds only if that H is carried off."]}}, "other_reactions": [{"equation": "SiMe₃(NMe₂) → SiMe₃* + NMe₂*", "r²SCAN+rVV10": {"reaction_energy_eV": -0.45}}]}, "ZrO₂": {"cell": "1.33 nm², 126 atoms before the gas, 1×1 k-points and 540 eV", "doubts": ["Some of these results are doubtful; see the notes after them."], "whole_molecule": {"held_by": "1 bond between its N and the face's Zr", "shortest_distances_Å": {"its N to the face's Zr": 2.65}, "its_most_stretched_bond": "Si–N, by 4%", "bader_charge_of_the_bound_molecule_e": 0.03, "binding_energy_eV": {"r²SCAN+rVV10": -1.12, "rev-vdW-DF2": -0.92, "optB88-vdW": -1.16, "HSE06-D3(BJ)": -1.32, "ωB97M-V": -1.22, "spread": "0.40 eV (36%)"}, "vibrations": "calculated", "desorption": {"log10_prefactor_per_second_at_250_C": 19.0, "log10_rate_constant_per_second": {"r²SCAN+rVV10": [7.2, 9.5, 11.0], "rev-vdW-DF2": [9.6, 11.5, 12.7], "optB88-vdW": [6.7, 9.1, 10.7], "HSE06-D3(BJ)": [4.9, 7.6, 9.4], "ωB97M-V": [6.0, 8.5, 10.2], "spread": [4.7, 3.9, 3.3]}}}, "fastest_reaction_by_r²SCAN+rVV10_at_250_C": {"equation": "O–H* + SiMe₃(NMe₂) → O–SiMe₃* + HNMe₂", "sort": "exchange of its NMe₂ with the face's O–H", "lengths_at_its_top_Å": {"O–H, parting": 2.22, "H–N, forming": 1.04, "Si–O, forming": 2.39}, "reaction_energy_with_the_by_product_in_the_gas_eV": {"r²SCAN+rVV10": -1.01, "rev-vdW-DF2": -0.88, "optB88-vdW": -1.02, "HSE06-D3(BJ)": -1.19, "ωB97M-V": -1.05, "spread": "0.31 eV (31%)"}, "desorption_barrier_of_the_by_product_eV": {"r²SCAN+rVV10": 0.47, "rev-vdW-DF2": 0.39, "optB88-vdW": 0.52, "HSE06-D3(BJ)": 0.52, "ωB97M-V": 0.49, "spread": "0.13 eV (28%)"}, "vibrations": "calculated", "log10_prefactor_per_second_at_250_C": 12.2}, "other_reactions": [{"equation": "SiMe₃(NMe₂) → SiMe₃* + NMe₂*", "doubts": ["Some of these results are doubtful; see the notes after them."], "r²SCAN+rVV10": {"reaction_energy_eV": -0.87}, "notes_on_the_results": {"doubts": ["At 250 °C its product mostly falls back.", "Its saddle is very loose, or another motion's.", "Its reaction energy is that of a lower form of the product, to which no way was calculated."]}}], "notes_on_the_results": {"doubts": ["The face has rearranged under the bound molecule, in that 1 of its Zr–O bonds parted. The binding includes that, and no barrier to it was searched for."]}}}, "inhibitor_layers": {"Cu(111)": {"form": "a layer of SiC₅H₁₄N from SiMe₃(NMe₂), held by C–Cu bonds (SiMe₃(NMe₂) → SiC₅H₁₄N* + ½ H₂)", "height_Å": 6.2, "bonds_to_the_face": {"C–Cu": {"for_each_molecule": 1.5, "mean_Å": 2.17}, "N–Cu": {"for_each_molecule": 0.2, "mean_Å": 2.19}}, "share_of_the_face_hidden_from_above": 0.98, "widest_opening_from_above_Å": 0.5, "widest_opening_with_one_missing_Å": 5.2, "energy_of_adding_the_first_eV": {"r²SCAN+rVV10": -0.1, "rev-vdW-DF2": 0.21, "optB88-vdW": 0.15, "spread": "0.31 eV (310%)"}, "notes_on_the_results": {"doubts": ["By r²SCAN+rVV10 this form wouldn't be taken up in 100 s at 100 Pa and then stay for a second, between 100 and 300 °C, so the layer may not form.", "At 200 °C, with the inhibitor at 100 Pa and what it gives off at 0.1 Pa, this layer's free energy is about 2.2 eV a cell above that of the clean face, by r²SCAN+rVV10 and a lone molecule's thermal terms. So it would fill only with more of the inhibitor, or less of that gas."]}}, "ZrO₂": {"form": "a layer of SiC₃H₉ from SiMe₃(NMe₂), held by Si–O bonds, in place of some of the face's H (SiMe₃(NMe₂) + H* → SiC₃H₉* + C₂H₇N)", "molecules_in_the_cell": 4, "molecules_per_nm2": 3.0, "height_Å": 3.7, "bonds_to_the_face": {"Si–O": {"for_each_molecule": 1.0, "mean_Å": 1.64}}, "share_of_the_face_hidden_from_above": 0.92, "widest_opening_from_above_Å": 1.2, "widest_opening_with_one_missing_Å": 5.7, "face's_protons_left_in_the_cell": {"O–H": 2}, "energy_of_adding_the_first_eV": {"r²SCAN+rVV10": -1.03, "rev-vdW-DF2": -0.87, "optB88-vdW": -1.01, "HSE06-D3(BJ)": -1.18, "ωB97M-V": -1.08, "spread": "0.31 eV (30%)"}, "loss_by_heat": {"equation": "C₃H₉OSi* + H* → C₃H₁₀OSi", "note": "In r²SCAN+rVV10 its top is crossed far faster than this, and the rate is set by the escape of what leaves.", "reaction_energy_with_the_by_product_adsorbed_eV": {"r²SCAN+rVV10": 0.59, "rev-vdW-DF2": 0.46, "optB88-vdW": 0.47, "HSE06-D3(BJ)": 0.58, "ωB97M-V": 0.67, "spread": "0.21 eV (36%)"}, "reaction_energy_with_the_by_product_in_the_gas_eV": {"r²SCAN+rVV10": 2.0, "rev-vdW-DF2": 1.71, "optB88-vdW": 1.99, "HSE06-D3(BJ)": 2.18, "ωB97M-V": 2.18, "spread": "0.47 eV (24%)"}, "vibrations": "calculated", "log10_rate_per_molecule_per_second": {"r²SCAN+rVV10": [-4.1, 0.2, 3.1], "rev-vdW-DF2": [-0.7, 3.0, 5.5], "optB88-vdW": [-4.1, 0.2, 3.2], "HSE06-D3(BJ)": [-6.3, -1.6, 1.6], "ωB97M-V": [-6.3, -1.6, 1.6], "spread": [5.6, 4.6, 3.9]}, "notes_on_the_results": {"doubts": ["The step C₃H₉OSi* + H* → C₃H₁₀OSi uses up a cell's 2 remaining acidic H, so by itself it can take at most 2 of its 4 molecules, and only thins the layer."]}}, "loss_by_H₂O": {"equation": "C₃H₉OSi* + H₂O → C₃H₁₀OSi + OH*", "doubts": ["Some of these results are doubtful; see the notes after them."], "reaction_energy_with_the_by_product_in_the_gas_eV": {"r²SCAN+rVV10": 0.72, "rev-vdW-DF2": 0.62, "optB88-vdW": 0.83, "ωB97M-V": 0.86}, "vibrations": "calculated", "log10_rate_per_molecule_per_second": {"r²SCAN+rVV10": [-0.1, 1.0, 1.1], "rev-vdW-DF2": [-0.6, -0.3, -0.1], "optB88-vdW": [-1.4, -0.2, 0.1], "HSE06-D3(BJ)": [-2.7, -0.9, -0.3], "ωB97M-V": [-1.8, -0.2, 0.2], "spread": [2.6, 1.9, 1.4]}, "notes_on_the_results": {"doubts": ["A stretch of its way has no located saddle, and a higher one may lie there."]}}}}, "precursor_on_a_full_layer": {"Cu(111)": "It wasn't calculated, since this layer isn't shown to stay at any of these temperatures, by any of the methods.", "ZrO₂": {"note": "These take the layer as given, though r²SCAN+rVV10 doesn't show it to stay at 250 or 350 °C.", "cell": "1.33 nm², with 174 atoms in the slab and its layer, 1×1 k-points and a cutoff of 540 eV", "not_searched": ["The clean face's reaction HfCl₄ → HfCl₃* + Cl* wasn't searched here."], "whole_molecule": {"held_by": "no bond or hydrogen bond, going by distances", "shortest_distances_Å": {"its Hf to an inhibitor's H": 3.1}, "height_of_its_Hf_above_the_undisturbed_layer's_highest_heavy_atom_Å": 2.8, "bader_charge_of_the_bound_molecule_e": 0.0, "binding_energy_eV": {"r²SCAN+rVV10": -0.35, "rev-vdW-DF2": -0.3, "optB88-vdW": -0.46, "HSE06-D3(BJ)": -0.47, "ωB97M-V": -0.4, "spread": "0.17 eV (49%)"}, "vibrations": "estimated", "desorption": {"log10_rate_constant_per_second": {"r²SCAN+rVV10": ["at once", "at once", "at once"], "rev-vdW-DF2": ["at once", "at once", "at once"], "optB88-vdW": [12.3, "at once", "at once"], "HSE06-D3(BJ)": [12.2, "at once", "at once"], "ωB97M-V": ["at once", "at once", "at once"]}}}}}, "precursor_on_a_layer_with_one_molecule_missing": {"Cu(111)": "It wasn't calculated, since this layer isn't shown to stay at any of these temperatures, by any of the methods.", "ZrO₂": {"note": "These take the layer as given, though r²SCAN+rVV10 doesn't show it to stay at 250 or 350 °C.", "cell": "1.33 nm², with 162 atoms in the slab and its layer, 1×1 k-points and a cutoff of 540 eV", "doubts": ["Some of these results are doubtful; see the notes after them."], "not_searched": ["The clean face's reaction HfCl₄ → HfCl₃* + Cl* wasn't searched here."], "whole_molecule": {"held_by": "bonding of its Hf to the face's O, bonding of its Cl to the face's Zr and hydrogen bonding of its Cl to the face's H", "shortest_distances_Å": {"its Cl to the face's Zr": 2.57, "its Hf to the face's O": 2.02}, "height_of_its_Hf_above_the_undisturbed_layer's_highest_heavy_atom_Å": -2.0, "bader_charge_of_the_bound_molecule_e": -0.15, "binding_energy_eV": {"r²SCAN+rVV10": -2.27, "rev-vdW-DF2": -1.73, "optB88-vdW": -1.96, "HSE06-D3(BJ)": -2.56, "ωB97M-V": -2.6, "spread": "0.87 eV (38%)"}, "vibrations": "estimated", "desorption": {"log10_prefactor_per_second_at_250_C": 17.3, "log10_rate_constant_per_second": {"r²SCAN+rVV10": [-8.4, -3.5, -0.2], "rev-vdW-DF2": [-2.0, 1.7, 4.2], "optB88-vdW": [-4.8, -0.5, 2.3], "HSE06-D3(BJ)": [-11.9, -6.3, -2.5], "ωB97M-V": [-12.4, -6.7, -2.8], "spread": [10.4, 8.4, 7.0]}}}, "fastest_reaction_by_r²SCAN+rVV10_at_250_C": {"equation": "O–H* + HfCl₄ → O–HfCl₃* + HCl", "doubts": ["Some of these results are doubtful; see the notes after them."], "sort": "exchange of its Cl with the face's O–H", "lengths_at_its_top_Å": {"O–H, parting": 1.47, "H–Cl, forming": 1.4, "Hf–O, forming": 2.12}, "reaction_energy_with_the_by_product_in_the_gas_eV": {"r²SCAN+rVV10": -1.63, "rev-vdW-DF2": -1.27, "optB88-vdW": -1.49, "HSE06-D3(BJ)": -1.88, "ωB97M-V": -1.89, "spread": "0.62 eV (38%)"}, "desorption_barrier_of_the_by_product_eV": {"r²SCAN+rVV10": 0.29, "rev-vdW-DF2": 0.27, "optB88-vdW": 0.32, "HSE06-D3(BJ)": 0.33, "ωB97M-V": 0.28, "spread": "0.06 eV (21%)"}, "vibrations": "from the clean face and estimated", "log10_prefactor_per_second_at_250_C": 13.1, "notes_on_the_results": {"doubts": ["Other bonds changed too, or an inhibitor was pushed up, and the energies include that."]}}, "other_reactions": [{"equation": "O–[C₃H₉Si]* + HfCl₄ → O–HfCl₃* + [C₃H₉Si]Cl, where the inhibitor's group is in square brackets", "doubts": ["Some of these results are doubtful; see the notes after them."], "r²SCAN+rVV10": {"reaction_energy_with_the_by_product_in_the_gas_eV": -1.59}, "notes_on_the_results": {"doubts": ["Other bonds changed too, or an inhibitor was pushed up, and the energies include that."]}}], "notes_on_the_results": {"doubts": ["Other bonds changed too, or an inhibitor was pushed up, and the energies include that."]}}}, "comparison": {"about": "These are calculated steps on ideal slabs, and no forecast of whether or where a film grows, even where the methods agree. A rule that we built on such steps called 22 of 50 published cases of selective deposition rightly (44%), where always saying “no selectivity” gets 25. What follows comes from the same states as the rates above. The precursor's uptake is how often an empty site gains it for at least a second. Where the bound molecule stays that long, every collision is assumed to count, less any that a calculated saddle before that state turns back. Otherwise it's the collisions times the chance of its likeliest reaction that leaves its central atom there. It has a range where a product can fall back or carry that atom off, or where the whole molecule, if it ignored its neighbours, would fill most sites but leaves within a second, as the further step that uses that state up takes a second or no time. Where r²SCAN+rVV10 has a by-product leave within that second, its calculated exit is the further step, and gives no range. By our own criterion the inhibitor stays where a lone molecule takes the layer's form within 100 s at 100 Pa, and then can't return to the gas within a second. A form that loses an H to a metal, or an acidic one to a bare metallic nitride's N or a metal's adsorbed O (whose hop to the metal is assumed), stays instead unless it's over 0.2 eV uphill in free energy, with that H adsorbed or gone as H₂ at 0.1 Pa, and always where we lack the H's energy. The layer is then taken to be complete, unless heat removes one of its molecules, or takes one over the top of a scission on a metal (other than a β hydrogen's), within a second, which may only thin it, and the precursor then has no rate. Nor has it where a form that wouldn't last crosses such a top, or loses one of two fragments other than H, sooner than it returns to the gas. Otherwise, where no form stays the surface is taken to be clean, though a few molecules may still break there, and where only another form does, whose layer wasn't calculated, the precursor has no rate. A layer is full by our own cut-off on what a further molecule gains, and a missing molecule's site is as it was before the inhibitor came. Further bonds, cross-links and reactions of a molecule's leftover ligands are left out, and only a few sorts of loss were searched. A form that has given off a by-product is assumed not to return, though on a hydroxylated oxide it might, by taking a neighbouring OH's proton.", "the_inhibitor's_fate": {"Cu(111)": {"r²SCAN+rVV10": ["doesn't stay", "doesn't stay", "doesn't stay"], "rev-vdW-DF2": ["doesn't stay", "doesn't stay", "doesn't stay"], "optB88-vdW": ["doesn't stay", "doesn't stay", "doesn't stay"]}, "ZrO₂": {"r²SCAN+rVV10": ["stays", "is thinned by heat", "is thinned by heat"], "rev-vdW-DF2": ["stays", "is thinned by heat", "is thinned by heat"], "optB88-vdW": ["stays", "is thinned by heat", "is thinned by heat"], "HSE06-D3(BJ)": ["stays", "stays", "is thinned by heat"], "ωB97M-V": ["stays", "stays", "is thinned by heat"]}}, "log10_of_the_precursor's_uptake_on_Cu(111)_over_that_on_ZrO₂": {"without the inhibitor": {"r²SCAN+rVV10": ["-3.0 to 0.0", "-5.5 to 0.0", "-7.2 to 0.0"], "rev-vdW-DF2": ["-8.8 to 0.0", "-10.2 to 0.0", "-11.1 to -0.1"], "optB88-vdW": ["-8.1 to 0.0", "-9.6 to 0.0", "-10.6 to 0.0"], "spread": [5.8, 4.7, 3.9]}}, "at_250_C": {"the inhibitor": "By r²SCAN+rVV10, on Cu(111) the inhibitor doesn't stay, and on ZrO₂ it is thinned by heat. On ZrO₂ heat removes a better-held molecule of the layer in about 10^0 s (C₃H₉OSi* + H* → C₃H₁₀OSi, +2.0 eV), but that uses up the acidic H, and so only thins it. What that leaves can differ from the calculated gap. On ZrO₂ H₂O removes a better-held molecule of the layer in very roughly 10^-1 s (C₃H₉OSi* + H₂O → C₃H₁₀OSi + OH*, +0.7 eV). What that leaves can differ from the calculated gap. By HSE06-D3(BJ) and ωB97M-V, on ZrO₂ it stays.", "without the inhibitor": "By r²SCAN+rVV10, on Cu(111) the precursor is taken up by reacting (HfCl₄ → HfCl₃* + Cl*), at about 10^-1 s⁻¹, or at about 10^4 s⁻¹ if that product, which can fall back, is used up at once. On ZrO₂ the precursor binds by 3.5 eV and stays, and is assumed to be taken up at every collision, which is an upper limit, as any barrier on its way in is left out. On ZrO₂ the face has to rearrange to reach its bound state. Its calculated uptake is left undecided between the two by all 3 methods."}}, "run_times": {"about": "Measured hours of all the calculations that this pair draws on, most of which other records share. A card is a GPU.", "programs": ["dft", "dft", "PET-MAD-S 1.6.0", "simple-dftd3 1.7"], "r²SCAN+rVV10": {"core_hours": 763.79, "card_hours": 0.19}, "rev-vdW-DF2": {"core_hours": 64.57}, "optB88-vdW": {"core_hours": 69.62}, "HSE06-D3(BJ)": {"core_hours": 57.61, "card_hours": 0.29}, "ωB97M-V": {"core_hours": 108.83, "card_hours": 0.78}, "searches, and other runs": {"core_hours": 464.58, "card_hours": 0.27}}}